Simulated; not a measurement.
{"formula": "Tl3Ce2ZrSe6", "space_group": "C2/m", "property": "magnetic ordering temperature, exchange couplings and magnons", "method": {"name": "r²SCAN+rVV10 fit to collinear orders' energies, with a classical Monte Carlo", "program": "The DFT code and UppASD 6.0.2", "known_error": "On insulators in our tests, it came within a quarter of the measured ordering temperature for 8 of 17, and was mostly too high."}, "notes": ["These values belong to the calculated collinear order, which may well not be the real one, and another order would have others.", "The couplings are from the energies of collinear orders, with the relaxed crystal held. 24 runs were made, in cells of up to 24 atoms, of which 5 are left out, for moments that changed their sizes or directions. The k-meshes have 30 to 64 points. The order's distortion, which is averaged out of the structure, is left out of these runs too. It lowers the calculated order, so the model can understate that order's stability and its ordering temperature.", "The Curie–Weiss temperature is much rougher than an ordering temperature, and can have the wrong sign where couplings compete.", "With the same couplings, quantum spins S would have mean-field and Curie–Weiss temperatures (S + 1)/S times as large as these classical ones.", "The remaining notes are on the crystal's structure and ground state.", "r²SCAN leaves the 4f electron of trivalent Ce at the Fermi level, which can make an insulator a metal. A partly filled 4f shell has several states in r²SCAN, and a calculation can end in one that is up to 0.1 eV per atom above the lowest.", "Beside the open 4f shell of trivalent Ce, Eu or Yb, the gap in r²SCAN+rVV10 usually opens at the 4f levels, and was 4 to 8 times too narrow in our tests on five oxides.", "r²SCAN+rVV10 can choose the wrong magnetic order, or give one to a crystal that really has none."], "caution": "Some of these results are doubtful; see the notes after them.", "values": {"neel_temperature_K": null}, "structure": {"cell": {"a": 7.214, "b": 12.584, "c": 8.084, "beta": 107.68}, "sites": [["Tl", "2a", 0, 0, 0], ["Tl", "4g", 0, 0.3272, 0], ["Ce", "4h", 0, 0.1634, 0.5], ["Zr", "2d", 0, 0.5, 0.5], ["Se", "4i", 0.2609, 0, 0.7176], ["Se", "8j", 0.223, 0.3438, 0.7062]], "relaxed_in": "r²SCAN+rVV10", "starting_structure": "a calculated one from the Alexandria database"}, "ground_state": {"method": "r²SCAN+rVV10", "program": "dft", "energy_above_hull_meV_per_atom": 52, "magnetic_order": "antiferromagnetic", "kind_of_order_is_decided_in_this_method": false}, "notes_on_the_results": {"notes": ["Those differ slightly, which adds to the error of any difference between the runs, and can by itself fail a check.", "The fit is too poor for any of the figures below to be given as a value. Such a misfit comes from couplings of more than two spins, from orbitals that are filled differently in different orders, or from longer couplings than could be fitted.", "They are fitted to E = −Σ J e·e over pairs of unit vectors, so a positive J favours parallel spins. There are 8 couplings, out to 8.1 Å, which take in those of longer bonds. Of the couplings, 6 are too small to tell from none, and taken as none. The fit has no separate term for one bond within that reach, at 7.25 Å, so its coupling is either missing or taken in by others. The fit misses the energies by 7.0 meV per spin, where those energies span 36 meV per spin. The spins are Ce 1.0 and Zr 1.0 μB, by the orders' net moments. Spin–orbit coupling is left out, and the functional describes the f moments of Ce badly, so what follows may be far from the truth.", "The chief couplings in meV, each with the first atom's number of such neighbours and how their spins lie: Ce–Ce +12.7 (1 at 4.11 Å, opposed); Ce–Zr +7.1 (2 at 4.15 Å, half opposed).", "All of one atom's couplings add up to: Ce −12.7, Zr 0.00 meV. In such a sum each counts as positive where it favours this order. In the model, parallel spins lie 18 meV per spin below this order, with the structure held.", "Cooled in UppASD, the model ends in a spiral or canted state, 18 meV per spin below this order. In that state the Ce–Ce pairs at 4.11 Å that are opposed in this order have a mean cosine of +1.00, and the Ce–Zr pairs at 4.15 Å that are opposed in this order have a mean cosine of +1.00.", "In a classical Monte Carlo (UppASD) the cooled state orders at 3.3 K, against 107 K in mean field. That state isn't the collinear order that was calculated. Its couplings of over a twentieth of the strongest join the spins only into chains. The Monte Carlo's figure then rests on what little holds the order together, and on the shape of the sample that was simulated, so it isn't given as a value. Whether and where the real crystal orders would also depend on quantum fluctuations and on the anisotropy, which is left out. The Curie–Weiss temperature is +107 K for these classical spins.", "The remaining notes are on the crystal's structure and ground state.", "The magnetic order is undecided, since the lowest states are too close to rank with confidence.", "The gap depends on the order: in r²SCAN+rVV10 and on the same k-points, another state, with a net moment of 3.0 μB per formula unit, has no gap.", "In its magnetic order, a distortion strains the crystal by up to 1.0% and shifts atoms by up to 0.05 Å, which is averaged out in the structure that is given.", "The ground state's band edges weren't searched for again with spin–orbit coupling, so its gap with that may be too wide."]}, "run_times": {"this_property": ["r²SCAN+rVV10 single point, 6 runs (24 atoms, 32 k-points, spin-polarised): 45 s to 2.1 min each on 16 vCPUs (Intel Xeon), summing to 6.5 min.", "r²SCAN+rVV10 single point, 18 runs (spin-polarised): from 71 s (12 atoms, 4×4×4 k-mesh) to 19 min (24 atoms, 32 k-points) on 16 vCPUs (Intel Xeon), summing to 94 min.", "UppASD, classical Heisenberg Monte Carlo temperature scan with the model's ground state (6 spins and 10 couplings per cell, supercells of some thousands of spins): 25 s on 16 vCPUs (Intel Xeon).", "Together these used 27 vCPU-hours."]}}